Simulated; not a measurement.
{"material": "amorphous Al₀.₆Sr₀.₄O₁.₃ on Ge", "family": "amorphous insulators on silicon, germanium and other cubic channels", "design": {"channel": "Ge", "host": "Al", "guest": "Sr", "share": 0.4, "nitrogen": 0}, "what": "one periodic stack of amorphous Al₀.₆Sr₀.₄O₁.₃ and Ge(001), with two interfaces", "formula": "Al36Sr24Ge88O94", "method": "A stack is periodic, with two abrupt interfaces on Ge(001), and has no native oxide, interlayer, hydrogen or fixed charge. The insulator has just enough extra anions to take the electrons of the faces' cut bonds. The insulator was melted and quenched between the faces by the learned potential PET-MAD, with every mass set to 25 u, under restraints that keep the channel whole, its back bonds free of anions, the anions apart and the film unpolarised. Then r²SCAN relaxed it for up to about eight steps at one k-point, with the channel's inner planes held, and lined up the two sides by the potentials at their atoms. The insulator's edges are medians over 6 cells of the glass alone, which PET-MAD quenched and r²SCAN relaxed. They are from PBE0 with 1/ε∞ of exact exchange, in one snapshot of PET-MAD's zero-point and 300 K vibrations. The channel's edges are HSE06's at r²SCAN's lattice, with the valence edge raised as spin–orbit coupling raises r²SCAN's. The code is our DFT code, but for the channel's lattice and spin–orbit shift and the glass's ε∞, which are VASP's.", "check_against_measurements": {"summary": "This method failed its check, against internal photoemission from one group on 12 channels and photoemission from seven groups on silicon. Between channels, a change in the insulator's conduction edge over the channel's valence edge was 0.68 eV off (root mean square), where 0.5 was allowed and predicting no change gives 0.70. A change of insulator was 0.69 eV off for electrons, against 0.64, and 0.87 for holes, against 0.92. Without silica, both were about twice as far off as predicting no change. Against internal photoemission, the conduction edges of insulators other than silica lay 0.5 eV too low on silicon, on average, and 0.5 eV too high on germanium. Barriers for holes were 0.7 eV too high on average, and Al₂O₃'s and HfO₂'s on silicon 0.9 to 2.3 eV too high. Nine of the alloy channels weren't compared, SiGe among them. The channel's gap, which the barrier for electrons subtracts, is unchecked, as are the density, the permittivity and the bonds.", "properties": {}}, "caveats": ["The potential feels no long-range field, and it sets where the ions near the interface end up, and so the interface's dipole. Melting eight pairs again in r²SCAN moved their mean barriers by up to 0.7 eV, and the standard errors leave that out.", "A stack has a gap if r²SCAN gives it over 0.3 eV at its one k-point. The others are averaged in, and the mean is unsound if they are the majority.", "By our own rule, a cell is partly crystallised if its cations' strongest Bragg peak is over half a perfect crystal's. Glassy ones have 0.15 to 0.4 of it, and some lie between.", "The hybrid's gaps of these glasses can miss those of real films by about 2 eV either way. Silica's is 9.9 eV against a measured 8.9 (Afanas'ev and Stesmans, 2000)."], "against_photoemission": "This very pair wasn't compared. In the check's Al₂O₃ on Ge, the insulator's conduction edge over the channel's valence edge is 0.58 eV above one group's measured value, and the barrier for holes is 0.48 eV above what follows from that group's gap of the insulator. This design may miss by another amount.", "this_stack": {"electron_barrier_ev": 2.503, "hole_barrier_ev": 3.037, "r2scan_gap_at_one_k_point_ev": 0.741}, "mean_of_all_stacks": {"electron_barrier_ev": 2.557, "hole_barrier_ev": 2.981, "percent_with_a_gap": 100.0}, "partly_crystallised": false, "strongest_bragg_peak_of_the_cations": 0.13, "mean_atom_of_the_channel_faces": {"bonds_to_insulator_anions": 2.125, "bonds_to_insulator_cations": 0.062, "bonds_along_the_face": 0.0, "share_with_under_four_bonds": 0.0}, "largest_force_left_ev_angstrom": 0.037, "quench_ps": 13.8, "structure_from_learned_potential": {"lattice_angstrom": [[11.361, 0.0, 0.0], [0.0, 11.361, 0.0], [0.0, 0.0, 33.323]], "sites_fractional": [["Ge", 0.0223, 0.0335, 0.4308], ["Ge", 0.2408, 0.2435, 0.4351], ["Ge", 0.0345, 0.5136, 0.4193], ["Ge", 0.2435, 0.7392, 0.4201], ["Ge", 0.5299, 0.0133, 0.4311], ["Ge", 0.7507, 0.2328, 0.426], ["Ge", 0.5066, 0.5218, 0.4278], ["Ge", 0.7221, 0.7181, 0.4312], ["Ge", 0.1435, 0.3698, 0.3819], ["Ge", 0.3792, 0.1258, 0.391], ["Ge", 0.1225, 0.8839, 0.385], ["Ge", 0.3828, 0.6272, 0.38], ["Ge", 0.6274, 0.378, 0.3889], ["Ge", 0.8836, 0.1256, 0.3823], ["Ge", 0.6317, 0.872, 0.3861], ["Ge", 0.8715, 0.6209, 0.3866], ["Ge", 0.0054, 0.2533, 0.3409], ["Ge", 0.2539, 0.0048, 0.3436], ["Ge", 0.9956, 0.7532, 0.3431], ["Ge", 0.2567, 0.5019, 0.3396], ["Ge", 0.5002, 0.252, 0.345], ["Ge", 0.7538, 0.998, 0.342], ["Ge", 0.5056, 0.7567, 0.3408], ["Ge", 0.7495, 0.4979, 0.3428], ["Ge", 0.125, 0.125, 0.2983], ["Ge", 0.375, 0.375, 0.2983], ["Ge", 0.125, 0.625, 0.2983], ["Ge", 0.375, 0.875, 0.2983], ["Ge", 0.625, 0.125, 0.2983], ["Ge", 0.875, 0.375, 0.2983], ["Ge", 0.625, 0.625, 0.2983], ["Ge", 0.875, 0.875, 0.2983], ["Ge", 0.0, 0.0, 0.2557], ["Ge", 0.25, 0.25, 0.2557], ["Ge", 0.0, 0.5, 0.2557], ["Ge", 0.25, 0.75, 0.2557], ["Ge", 0.5, 0.0, 0.2557], ["Ge", 0.75, 0.25, 0.2557], ["Ge", 0.5, 0.5, 0.2557], ["Ge", 0.75, 0.75, 0.2557], ["Ge", 0.125, 0.375, 0.2131], ["Ge", 0.375, 0.125, 0.2131], ["Ge", 0.125, 0.875, 0.2131], ["Ge", 0.375, 0.625, 0.2131], ["Ge", 0.625, 0.375, 0.2131], ["Ge", 0.875, 0.125, 0.2131], ["Ge", 0.625, 0.875, 0.2131], ["Ge", 0.875, 0.625, 0.2131], ["Ge", 0.0, 0.25, 0.1705], ["Ge", 0.25, 0.0, 0.1705], ["Ge", 0.0, 0.75, 0.1705], ["Ge", 0.25, 0.5, 0.1705], ["Ge", 0.5, 0.25, 0.1705], ["Ge", 0.75, 0.0, 0.1705], ["Ge", 0.5, 0.75, 0.1705], ["Ge", 0.75, 0.5, 0.1705], ["Ge", 0.125, 0.125, 0.1278], ["Ge", 0.375, 0.375, 0.1278], ["Ge", 0.125, 0.625, 0.1278], ["Ge", 0.375, 0.875, 0.1278], ["Ge", 0.625, 0.125, 0.1278], ["Ge", 0.875, 0.375, 0.1278], ["Ge", 0.625, 0.625, 0.1278], ["Ge", 0.875, 0.875, 0.1278], ["Ge", 0.9969, 0.0047, 0.0834], ["Ge", 0.241, 0.2549, 0.0843], ["Ge", 0.0043, 0.4973, 0.0841], ["Ge", 0.2577, 0.7411, 0.0874], ["Ge", 0.5008, 0.0004, 0.085], ["Ge", 0.752, 0.2505, 0.0845], ["Ge", 0.5008, 0.5006, 0.0855], ["Ge", 0.7534, 0.7492, 0.0847], ["Ge", 0.1373, 0.3909, 0.0366], ["Ge", 0.3608, 0.1205, 0.0459], ["Ge", 0.1234, 0.8582, 0.0489], ["Ge", 0.3787, 0.6216, 0.0421], ["Ge", 0.6232, 0.3743, 0.0445], ["Ge", 0.8819, 0.1435, 0.0377], ["Ge", 0.6362, 0.8808, 0.043], ["Ge", 0.8769, 0.6193, 0.0423], ["Ge", 0.9741, 0.3072, 0.9919], ["Ge", 0.2474, 0.9727, 0.0063], ["Ge", 0.0386, 0.7117, 0.0018], ["Ge", 0.2781, 0.5024, 0.988], ["Ge", 0.4863, 0.2484, 0.0083], ["Ge", 0.786, 0.9842, 0.001], ["Ge", 0.4865, 0.775, 0.0043], ["Ge", 0.7458, 0.4987, 0.0016], ["O", 0.8225, 0.8659, 0.6484], ["Al", 0.7723, 0.4097, 0.7557], ["O", 0.3119, 0.3514, 0.6148], ["Al", 0.125, 0.6567, 0.924], ["Al", 0.7628, 0.9558, 0.6877], ["O", 0.7355, 0.511, 0.7987], ["O", 0.3278, 0.2242, 0.7212], ["Al", 0.6122, 0.0089, 0.854], ["Sr", 0.0392, 0.7749, 0.4844], ["O", 0.7846, 0.7767, 0.4758], ["O", 0.0675, 0.4485, 0.6727], ["O", 0.0576, 0.6182, 0.7383], ["O", 0.8047, 0.2983, 0.7907], ["O", 0.2779, 0.2977, 0.4834], ["O", 0.727, 0.9967, 0.9515], ["Al", 0.569, 0.295, 0.8921], ["Sr", 0.692, 0.7069, 0.6113], ["Al", 0.9796, 0.5137, 0.6338], ["O", 0.3876, 0.7145, 0.8301], ["O", 0.6856, 0.5886, 0.9648], ["O", 0.636, 0.7366, 0.8107], ["O", 0.1442, 0.3286, 0.8618], ["Al", 0.0499, 0.6833, 0.5686], ["Sr", 0.6749, 0.4105, 0.6589], ["Al", 0.5503, 0.5841, 0.935], ["Al", 0.4119, 0.7373, 0.6211], ["O", 0.8358, 0.6547, 0.8641], ["Sr", 0.3041, 0.1984, 0.842], ["O", 0.0395, 0.8171, 0.5956], ["O", 0.7862, 0.4862, 0.4842], ["Al", 0.5717, 0.7552, 0.6965], ["Sr", 0.8435, 0.6821, 0.7129], ["O", 0.3903, 0.8196, 0.5771], ["O", 0.5661, 0.3729, 0.5126], ["O", 0.3265, 0.4908, 0.7225], ["O", 0.8389, 0.2453, 0.4699], ["O", 0.9677, 0.3473, 0.5345], ["Sr", 0.4788, 0.04, 0.6726], ["O", 0.2752, 0.7997, 0.4661], ["Sr", 0.5495, 0.2387, 0.7766], ["O", 0.9119, 0.6497, 0.6449], ["O", 0.9021, 0.1779, 0.8703], ["O", 0.9202, 0.1757, 0.5894], ["Al", 0.0179, 0.657, 0.7876], ["O", 0.1672, 0.9726, 0.9595], ["Al", 0.9616, 0.7995, 0.64], ["Sr", 0.3723, 0.8744, 0.9188], ["O", 0.0791, 0.5519, 0.5962], ["O", 0.8839, 0.4586, 0.7257], ["Al", 0.8737, 0.3182, 0.5763], ["O", 0.1486, 0.7031, 0.8097], ["O", 0.3381, 0.9795, 0.727], ["Al", 0.1108, 0.3822, 0.9089], ["O", 0.3917, 0.5517, 0.95], ["O", 0.1257, 0.1418, 0.4512], ["Sr", 0.2185, 0.9235, 0.6152], ["O", 0.9585, 0.9487, 0.9053], ["O", 0.0206, 0.4398, 0.4654], ["Sr", 0.217, 0.4945, 0.8193], ["Sr", 0.2346, 0.7655, 0.7198], ["Al", 0.8612, 0.2813, 0.9048], ["O", 0.1823, 0.1584, 0.582], ["O", 0.5721, 0.1163, 0.8905], ["O", 0.4084, 0.2868, 0.8946], ["O", 0.3622, 0.4726, 0.5438], ["O", 0.921, 0.9095, 0.9905], ["O", 0.6148, 0.3246, 0.8434], ["Al", 0.2866, 0.3566, 0.7443], ["Sr", 0.7703, 0.0315, 0.5998], ["O", 0.0545, 0.8528, 0.6773], ["O", 0.5247, 0.9587, 0.4796], ["Al", 0.2451, 0.7712, 0.8417], ["O", 0.4431, 0.5834, 0.6143], ["O", 0.6738, 0.8605, 0.7181], ["Al", 0.7491, 0.3821, 0.8313], ["O", 0.6516, 0.6223, 0.688], ["Sr", 0.4502, 0.8904, 0.78], ["Al", 0.6485, 0.1209, 0.9367], ["Al", 0.0223, 0.9176, 0.9493], ["O", 0.64, 0.381, 0.7319], ["Al", 0.1255, 0.9775, 0.8001], ["Al", 0.0406, 0.4685, 0.7246], ["Sr", 0.7449, 0.7951, 0.9123], ["O", 0.1296, 0.3758, 0.7551], ["O", 0.8812, 0.4012, 0.6217], ["O", 0.0238, 0.7565, 0.9482], ["Al", 0.2413, 0.0995, 0.732], ["O", 0.2848, 0.7448, 0.6504], ["O", 0.4114, 0.4841, 0.4665], ["Al", 0.0316, 0.9654, 0.7124], ["Sr", 0.4678, 0.0053, 0.5481], ["Al", 0.531, 0.7342, 0.85], ["Al", 0.8936, 0.382, 0.4886], ["Al", 0.4247, 0.4421, 0.5915], ["Sr", 0.2607, 0.5282, 0.6548], ["O", 0.6424, 0.1262, 0.5531], ["Al", 0.5916, 0.2734, 0.5559], ["O", 0.3611, 0.3522, 0.7922], ["O", 0.5977, 0.6364, 0.4495], ["O", 0.0513, 0.5343, 0.9012], ["O", 0.8548, 0.4034, 0.9803], ["O", 0.7199, 0.2524, 0.923], ["O", 0.9968, 0.2998, 0.9356], ["Sr", 0.7891, 0.9311, 0.7836], ["O", 0.2308, 0.4142, 0.9394], ["O", 0.1862, 0.115, 0.7834], ["Sr", 0.0086, 0.2445, 0.8064], ["O", 0.5481, 0.1507, 0.9741], ["O", 0.6745, 0.6135, 0.5438], ["O", 0.8809, 0.9893, 0.7202], ["O", 0.3718, 0.8836, 0.9911], ["O", 0.5806, 0.6467, 0.888], ["Sr", 0.1501, 0.4648, 0.5281], ["O", 0.6511, 0.1179, 0.4414], ["O", 0.9206, 0.6834, 0.5392], ["O", 0.5531, 0.3593, 0.6006], ["O", 0.1607, 0.6179, 0.9757], ["Al", 0.7757, 0.7243, 0.527], ["O", 0.8488, 0.4078, 0.8721], ["O", 0.3859, 0.0833, 0.6131], ["Sr", 0.7421, 0.0035, 0.4975], ["O", 0.986, 0.0121, 0.8204], ["O", 0.096, 0.9024, 0.7556], ["O", 0.5299, 0.8076, 0.6484], ["O", 0.7617, 0.9655, 0.8576], ["Sr", 0.5069, 0.5484, 0.7544], ["O", 0.5307, 0.882, 0.8687], ["O", 0.525, 0.7478, 0.9541], ["O", 0.9678, 0.9866, 0.4781], ["O", 0.5515, 0.4255, 0.9231], ["Sr", 0.0766, 0.2342, 0.641], ["Al", 0.4097, 0.3683, 0.5067], ["O", 0.1172, 0.0896, 0.6981], ["Al", 0.9345, 0.5382, 0.8646], ["O", 0.4207, 0.2379, 0.5466], ["O", 0.241, 0.9234, 0.8323], ["O", 0.9973, 0.5264, 0.8171], ["O", 0.876, 0.7243, 0.7853], ["Sr", 0.0548, 0.1493, 0.5267], ["Al", 0.686, 0.4713, 0.5226], ["Al", 0.3961, 0.3938, 0.9322], ["O", 0.2197, 0.733, 0.893], ["O", 0.1271, 0.633, 0.4358], ["O", 0.1614, 0.6784, 0.5329], ["O", 0.7386, 0.3551, 0.5555], ["Al", 0.9049, 0.0263, 0.8654], ["O", 0.6853, 0.0691, 0.6659], ["O", 0.5831, 0.0438, 0.8038], ["Sr", 0.3745, 0.6857, 0.5187], ["Al", 0.7671, 0.6575, 0.8163], ["Al", 0.3274, 0.2106, 0.5901], ["O", 0.7357, 0.8532, 0.5544], ["O", 0.3887, 0.3478, 0.9844], ["O", 0.4578, 0.7376, 0.7308]]}, "structure_after_r2scan": {"lattice_angstrom": [[11.361, 0.0, 0.0], [0.0, 11.361, 0.0], [0.0, 0.0, 33.323]], "sites_fractional": [["Ge", 0.0177, 0.03, 0.4282], ["Ge", 0.2339, 0.2407, 0.4322], ["Ge", 0.0294, 0.5133, 0.4186], ["Ge", 0.2385, 0.7399, 0.4196], ["Ge", 0.5254, 0.014, 0.4285], ["Ge", 0.7473, 0.2303, 0.4238], ["Ge", 0.5028, 0.5216, 0.4256], ["Ge", 0.7187, 0.7193, 0.4286], ["Ge", 0.138, 0.3707, 0.3812], ["Ge", 0.3759, 0.1265, 0.3897], ["Ge", 0.1219, 0.8829, 0.3834], ["Ge", 0.378, 0.6273, 0.3796], ["Ge", 0.6249, 0.3773, 0.3886], ["Ge", 0.8805, 0.1255, 0.3806], ["Ge", 0.6282, 0.873, 0.3848], ["Ge", 0.8678, 0.619, 0.3857], ["Ge", 0.004, 0.2524, 0.3397], ["Ge", 0.2529, 0.0042, 0.3423], ["Ge", 0.9944, 0.7513, 0.3425], ["Ge", 0.2542, 0.5008, 0.3389], ["Ge", 0.4995, 0.2513, 0.3439], ["Ge", 0.7519, 0.997, 0.3406], ["Ge", 0.5033, 0.7546, 0.3399], ["Ge", 0.7469, 0.496, 0.3418], ["Ge", 0.125, 0.125, 0.2983], ["Ge", 0.375, 0.375, 0.2983], ["Ge", 0.125, 0.625, 0.2983], ["Ge", 0.375, 0.875, 0.2983], ["Ge", 0.625, 0.125, 0.2983], ["Ge", 0.875, 0.375, 0.2983], ["Ge", 0.625, 0.625, 0.2983], ["Ge", 0.875, 0.875, 0.2983], ["Ge", 0.0, 0.0, 0.2557], ["Ge", 0.25, 0.25, 0.2557], ["Ge", 0.0, 0.5, 0.2557], ["Ge", 0.25, 0.75, 0.2557], ["Ge", 0.5, 0.0, 0.2557], ["Ge", 0.75, 0.25, 0.2557], ["Ge", 0.5, 0.5, 0.2557], ["Ge", 0.75, 0.75, 0.2557], ["Ge", 0.125, 0.375, 0.2131], ["Ge", 0.375, 0.125, 0.2131], ["Ge", 0.125, 0.875, 0.2131], ["Ge", 0.375, 0.625, 0.2131], ["Ge", 0.625, 0.375, 0.2131], ["Ge", 0.875, 0.125, 0.2131], ["Ge", 0.625, 0.875, 0.2131], ["Ge", 0.875, 0.625, 0.2131], ["Ge", 0.0, 0.25, 0.1705], ["Ge", 0.25, 0.0, 0.1705], ["Ge", 0.0, 0.75, 0.1705], ["Ge", 0.25, 0.5, 0.1705], ["Ge", 0.5, 0.25, 0.1705], ["Ge", 0.75, 0.0, 0.1705], ["Ge", 0.5, 0.75, 0.1705], ["Ge", 0.75, 0.5, 0.1705], ["Ge", 0.125, 0.125, 0.1278], ["Ge", 0.375, 0.375, 0.1278], ["Ge", 0.125, 0.625, 0.1278], ["Ge", 0.375, 0.875, 0.1278], ["Ge", 0.625, 0.125, 0.1278], ["Ge", 0.875, 0.375, 0.1278], ["Ge", 0.625, 0.625, 0.1278], ["Ge", 0.875, 0.875, 0.1278], ["Ge", 0.9948, 0.0053, 0.0834], ["Ge", 0.2402, 0.2538, 0.084], ["Ge", 0.0031, 0.4974, 0.0836], ["Ge", 0.2552, 0.7427, 0.0869], ["Ge", 0.4998, 1.0, 0.0849], ["Ge", 0.7501, 0.2524, 0.0845], ["Ge", 0.4991, 0.5014, 0.0855], ["Ge", 0.7521, 0.7509, 0.0849], ["Ge", 0.1334, 0.3879, 0.0353], ["Ge", 0.3586, 0.118, 0.0451], ["Ge", 0.1191, 0.8594, 0.0478], ["Ge", 0.3756, 0.6213, 0.0415], ["Ge", 0.6193, 0.3738, 0.0437], ["Ge", 0.8768, 0.1428, 0.037], ["Ge", 0.6334, 0.8797, 0.0422], ["Ge", 0.8723, 0.6193, 0.042], ["Ge", 0.9678, 0.306, 0.992], ["Ge", 0.2456, 0.9685, 0.0049], ["Ge", 0.0324, 0.7124, 0.0015], ["Ge", 0.2714, 0.5024, 0.9879], ["Ge", 0.4812, 0.2479, 0.0075], ["Ge", 0.7819, 0.9843, 0.0003], ["Ge", 0.4842, 0.7732, 0.0038], ["Ge", 0.7427, 0.4979, 0.0008], ["O", 0.8056, 0.8598, 0.6468], ["Al", 0.7581, 0.4047, 0.7551], ["O", 0.2999, 0.3543, 0.612], ["Al", 0.1128, 0.6521, 0.9236], ["Al", 0.7462, 0.9498, 0.6865], ["O", 0.7237, 0.5066, 0.7982], ["O", 0.3063, 0.2209, 0.7176], ["Al", 0.6028, 0.0055, 0.854], ["Sr", 0.0286, 0.7695, 0.4829], ["O", 0.7776, 0.7745, 0.4741], ["O", 0.0537, 0.4434, 0.6715], ["O", 0.0398, 0.6129, 0.7366], ["O", 0.7909, 0.2938, 0.7902], ["O", 0.2741, 0.2962, 0.4796], ["O", 0.7207, 0.9936, 0.9509], ["Al", 0.5561, 0.2892, 0.8916], ["Sr", 0.6746, 0.7015, 0.6093], ["Al", 0.9655, 0.5074, 0.6327], ["O", 0.3764, 0.7163, 0.8294], ["O", 0.6802, 0.5816, 0.9626], ["O", 0.6257, 0.7343, 0.8099], ["O", 0.1324, 0.3255, 0.8616], ["Al", 0.0359, 0.6774, 0.5671], ["Sr", 0.6651, 0.4061, 0.6587], ["Al", 0.5419, 0.5779, 0.9342], ["Al", 0.3962, 0.7372, 0.6199], ["O", 0.8237, 0.6502, 0.8636], ["Sr", 0.287, 0.1885, 0.8425], ["O", 0.0244, 0.8103, 0.5945], ["O", 0.7742, 0.4795, 0.4812], ["Al", 0.5563, 0.7504, 0.6951], ["Sr", 0.8281, 0.6771, 0.712], ["O", 0.373, 0.8209, 0.5763], ["O", 0.5565, 0.3653, 0.5097], ["O", 0.3101, 0.4856, 0.7225], ["O", 0.8378, 0.2435, 0.467], ["O", 0.9556, 0.3435, 0.5332], ["Sr", 0.4606, 0.0342, 0.6706], ["O", 0.2659, 0.7978, 0.4663], ["Sr", 0.5371, 0.2346, 0.7773], ["O", 0.894, 0.6421, 0.6432], ["O", 0.8923, 0.1741, 0.8696], ["O", 0.9026, 0.1672, 0.5863], ["Al", 0.0063, 0.652, 0.7865], ["O", 0.1652, 0.9656, 0.958], ["Al", 0.9442, 0.792, 0.6384], ["Sr", 0.3631, 0.8579, 0.9178], ["O", 0.0645, 0.5466, 0.5951], ["O", 0.8675, 0.452, 0.7238], ["Al", 0.8603, 0.3117, 0.5743], ["O", 0.1415, 0.6977, 0.8058], ["O", 0.3231, 0.9754, 0.7259], ["Al", 0.1008, 0.3787, 0.9089], ["O", 0.3832, 0.5495, 0.9493], ["O", 0.1201, 0.1389, 0.4484], ["Sr", 0.1999, 0.9197, 0.6161], ["O", 0.9572, 0.9473, 0.9037], ["O", 0.0143, 0.4428, 0.4653], ["Sr", 0.207, 0.4884, 0.8189], ["Sr", 0.2192, 0.7602, 0.7197], ["Al", 0.8531, 0.2775, 0.9044], ["O", 0.165, 0.1684, 0.5786], ["O", 0.5648, 0.1144, 0.8901], ["O", 0.3953, 0.2817, 0.8939], ["O", 0.3543, 0.4711, 0.5412], ["O", 0.917, 0.9115, 0.9893], ["O", 0.6027, 0.3216, 0.843], ["Al", 0.2692, 0.3499, 0.7433], ["Sr", 0.7509, 0.0251, 0.5984], ["O", 0.0364, 0.8449, 0.6759], ["O", 0.515, 0.9612, 0.4771], ["Al", 0.2313, 0.7681, 0.8397], ["O", 0.4295, 0.585, 0.6116], ["O", 0.6592, 0.8538, 0.7169], ["Al", 0.7374, 0.3779, 0.8311], ["O", 0.6349, 0.6169, 0.6866], ["Sr", 0.4399, 0.8865, 0.7782], ["Al", 0.6426, 0.1184, 0.9363], ["Al", 0.0175, 0.915, 0.9481], ["O", 0.6255, 0.3758, 0.7313], ["Al", 0.1097, 0.9741, 0.7982], ["Al", 0.0244, 0.463, 0.7233], ["Sr", 0.7322, 0.7889, 0.9126], ["O", 0.1127, 0.371, 0.7542], ["O", 0.8711, 0.3912, 0.6202], ["O", 0.0132, 0.7537, 0.9478], ["Al", 0.2247, 0.0947, 0.73], ["O", 0.2701, 0.7423, 0.6497], ["O", 0.4081, 0.4855, 0.4645], ["Al", 0.0149, 0.9585, 0.7108], ["Sr", 0.447, 0.0072, 0.5452], ["Al", 0.5203, 0.7318, 0.849], ["Al", 0.8865, 0.3811, 0.4869], ["Al", 0.4142, 0.4426, 0.5896], ["Sr", 0.2473, 0.5243, 0.654], ["O", 0.6262, 0.1217, 0.5513], ["Al", 0.5777, 0.2699, 0.5544], ["O", 0.3445, 0.3408, 0.791], ["O", 0.5928, 0.6391, 0.4451], ["O", 0.0384, 0.5292, 0.9016], ["O", 0.8529, 0.4051, 0.9791], ["O", 0.7131, 0.2499, 0.923], ["O", 0.9894, 0.2929, 0.9355], ["Sr", 0.7783, 0.9261, 0.7831], ["O", 0.2207, 0.4135, 0.9391], ["O", 0.1696, 0.1112, 0.7813], ["Sr", 0.9956, 0.2421, 0.8059], ["O", 0.5413, 0.1507, 0.9729], ["O", 0.662, 0.6078, 0.5407], ["O", 0.8646, 0.9844, 0.7184], ["O", 0.3697, 0.8803, 0.9897], ["O", 0.5662, 0.6417, 0.8869], ["Sr", 0.1413, 0.4559, 0.53], ["O", 0.6476, 0.1161, 0.4391], ["O", 0.908, 0.6778, 0.5372], ["O", 0.5425, 0.3597, 0.5987], ["O", 0.1526, 0.618, 0.9753], ["Al", 0.7637, 0.7191, 0.5251], ["O", 0.8394, 0.403, 0.8712], ["O", 0.3645, 0.0827, 0.6113], ["Sr", 0.7292, 0.9975, 0.4965], ["O", 0.9706, 0.0087, 0.8187], ["O", 0.0788, 0.8976, 0.7542], ["O", 0.5152, 0.8052, 0.6471], ["O", 0.7519, 0.9614, 0.8577], ["Sr", 0.4917, 0.5427, 0.752], ["O", 0.5215, 0.8788, 0.8687], ["O", 0.5217, 0.7424, 0.9538], ["O", 0.9609, 0.9813, 0.4747], ["O", 0.54, 0.4198, 0.9225], ["Sr", 0.0577, 0.2286, 0.6394], ["Al", 0.4011, 0.3677, 0.504], ["O", 0.1024, 0.0801, 0.6953], ["Al", 0.9235, 0.5344, 0.8645], ["O", 0.4079, 0.2371, 0.5453], ["O", 0.2248, 0.9204, 0.8304], ["O", 0.9876, 0.5244, 0.8172], ["O", 0.8639, 0.7191, 0.7845], ["Sr", 0.0367, 0.1439, 0.5243], ["Al", 0.6751, 0.465, 0.5201], ["Al", 0.3844, 0.3896, 0.9317], ["O", 0.2042, 0.7257, 0.8907], ["O", 0.1201, 0.635, 0.4331], ["O", 0.1486, 0.6712, 0.5318], ["O", 0.7263, 0.3497, 0.5534], ["Al", 0.8951, 0.0225, 0.8648], ["O", 0.668, 0.0632, 0.6648], ["O", 0.5717, 0.0393, 0.8038], ["Sr", 0.3617, 0.6833, 0.5188], ["Al", 0.7555, 0.6533, 0.8159], ["Al", 0.3112, 0.2123, 0.5883], ["O", 0.7212, 0.8469, 0.5524], ["O", 0.3798, 0.3444, 0.9839], ["O", 0.4422, 0.7328, 0.7293]]}, "definitions": "The barrier for holes is the channel's valence edge less the insulator's, and that for electrons is the insulator's conduction edge less the channel's. By our own rule, the glass's valence edge passes over one filled level for every 20 anions, which in oxides usually puts it 0.2 to 0.7 eV under the highest, and with nitrogen can put it further. Its conduction edge passes over up to as many empty levels that are spread over fewer than ten atoms.", "run_times": ["r²SCAN and HSE06 on the channel's crystal in our DFT code (8 atoms): 44 s on 16 vCPUs (Intel Xeon).", "melt, quench and vibrations of the glass with PET-MAD, 6 runs (115 atoms): 1,566 to 2,793 s each on 4 vCPUs (AMD EPYC).", "r²SCAN relaxation of the glass in our DFT code, 6 runs (115 atoms): 110 to 306 s each on 16 vCPUs (AMD EPYC, Intel Xeon).", "levels of the glass in our DFT code, once with HSE06 and twice with dielectric-dependent PBE0, 6 runs (115 atoms): 234 to 694 s each on 16 vCPUs (AMD EPYC, Intel Xeon).", "melt and quench of the insulator on the channel with PET-MAD, 10 runs (242 atoms): 986 to 2,566 s each on 16 vCPUs (AMD EPYC).", "r²SCAN relaxation of the stack in our DFT code, 10 runs (242 atoms): 253 to 791 s each on 16 vCPUs (AMD EPYC, Intel Xeon)."]}